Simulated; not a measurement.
{"formula": "Zr2SnC", "space_group": "P6_3/mmc", "property": "relaxed structure and ground state", "method": {"name": "BLYP", "program": "dft", "in_general": "The crystal is relaxed with density functional theory in a plane-wave PAW code, using BLYP, a GGA functional, with spin. DFT starts from a learned potential's guess (PET-MAD or PET-OMat) where that lies near the starting structure, and from the starting structure too where the guess goes far. A few collinear magnetic orders are tried wherever a moment survives, and the relaxation keeps the starting symmetry unless such an order lowers it. All this is at 0 K, for perfectly ordered crystals, without zero-point energy, spin–orbit coupling, a Hubbard U or long-range dispersion forces."}, "values": {"volume_Å3_per_atom": 18.94, "density_g_per_cm3": 6.86, "formation_energy_eV_per_atom": -0.698, "band_gap_eV": 0.0, "magnetic_order": "none"}, "structure": {"cell": {"a": 3.435, "c": 14.825}, "sites": [["Zr", "4f", "1/3", "2/3", 0.5841], ["Sn", "2c", "1/3", "2/3", 0.25], ["C", "2a", 0, 0, 0]], "relaxed_in": "BLYP", "starting_structure": "a calculated one from the Materials Project", "before_relaxation": {"space_group": "P6_3/mmc", "cell": {"a": 3.377, "c": 14.655}, "sites": [["Zr", "4f", "1/3", "2/3", 0.5849], ["Sn", "2c", "1/3", "2/3", 0.25], ["C", "2a", 0, 0, 0]]}}, "notes_on_the_results": {"notes": ["Relaxed Zr₂SnC: space group P6_3/mmc, 8 atoms in the primitive cell, 18.94 Å³ per atom, 6.86 g/cm³", "Neighbours: Zr has 3 C at 2.34 Å, 3 Sn at 3.16 Å and 9 Zr (3 at 3.19 and 6 at 3.44 Å). Sn has 6 Zr at 3.16 Å and 6 Sn at 3.44 Å [anticuboctahedron]. C has 6 Zr at 2.34 Å [CZr₆ octahedron, angles 86 to 94°].", "Formation energy: −0.698 eV per atom, from hcp Zr (space group P6_3/mmc), grey Sn (space group Fd-3m) and graphite (space group P6_3/mmc).", "Magnetism: no moments. No lower state came from starting with parallel spins.", "Band gap (BLYP): none, so it is a metal. The density of states at the Fermi level, averaged over about 0.1 eV, is 0.42 per eV per atom."]}, "run_times": {"this_calculation": ["BLYP single point, 5 runs (8 atoms): from 8 s (98 k-points, spin-polarised) to 14 s (784 k-points) on 4 vCPUs (Intel Xeon), summing to 50 s.", "BLYP relaxation, 2 runs (8 atoms): 13 s (363 k-points, 6 steps) and 30 s (784 k-points, 4 steps) on 4 vCPUs (Intel Xeon).", "BLYP single point with band energies (8 atoms, 432 k-points, bands at 144 k-points): 21 s on 4 vCPUs (Intel Xeon).", "Together these used 7.6 vCPU-minutes."]}}